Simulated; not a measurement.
{"formula": "LaYIn", "space_group": "P6_3/mmc", "property": "a calculation that gave no result", "of": {"calculation": "magnetocrystalline anisotropy", "settings": {"functional": "r2SCAN", "self-consistent": false}}, "method": {"name": "magnetocrystalline anisotropy, for the crystal as relaxed in r²SCAN", "program": "dft"}, "caution": "The crystal's structure or ground state is in some doubt; see the notes after the results.", "structure": {"cell": {"a": 5.533, "c": 6.944}, "sites": [["La", "2a", 0, 0, 0], ["Y", "2c", "1/3", "2/3", 0.25], ["In", "2d", "1/3", "2/3", 0.75]], "relaxed_in": "r²SCAN", "starting_structure": "a calculated one from the Alexandria database"}, "ground_state": {"method": "r²SCAN", "program": "dft", "energy_above_hull_meV_per_atom": 26, "magnetic_order": "ferromagnetic"}, "notes_on_the_results": {"notes": ["The anisotropy is not settled, since the spins' response to spin–orbit coupling could not be solved.", "The remaining notes are on the crystal's structure and ground state.", "DFT often gives a metal weak moments that the real one lacks, so this one's may not be real."]}, "run_times": {"this_calculation": ["r²SCAN single point with force-theorem magnetic anisotropy, stopped by an error, 2 runs (6 atoms, 294 k-points, spin-polarised): 23 to 51 s each on 16 vCPUs (AMD EPYC)."]}}